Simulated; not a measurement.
{"formula": "Y7RhBr12", "space_group": "R-3", "property": "refractive index and optical absorption", "method": {"name": "r²SCAN+rVV10 by independent particles, moved to HSE06's gap, without excitons, local fields, phonons or spin–orbit coupling", "program": "dft"}, "notes": ["The onsets share the error of HSE06's gap. In our tests on 13 compounds of Ru, Rh or Os without moments, to which it gave under 2.3 eV, HSE06's gap was always wider than the measured one, by 0.35 eV on average.", "Coordinates of k are in the reciprocal axes of the conventional cell."], "caution": "Some of these results are doubtful; see the notes after them.", "structure": {"cell": {"a": 14.562, "c": 10.051}, "sites": [["Y", "3a", 0, 0, 0], ["Y", "18f", 0.0452, 0.1672, 0.3504], ["Rh", "3b", 0, 0, 0.5], ["Br", "18f", 0.018, 0.5874, 0.1599], ["Br", "18f", 0.0494, 0.1797, 0.8438]], "relaxed_in": "r²SCAN+rVV10", "starting_structure": "a guess, made by putting other elements into another crystal's structure, and relaxing or resizing it with learned potentials"}, "values": {"refractive_index_at_long_wavelengths": 3.04, "electronic_permittivity": 9.26, "refractive_index_at_589_nm": 2.03, "refractive_index_at_589_nm_by_polarisation": {"across c": 1.93, "along c": 2.26}, "birefringence_at_long_wavelengths": 0.742, "birefringence_at_589_nm": 0.322, "abbe_number": null, "onset_of_direct_absorption_at_1_per_μm_eV": 0.51, "onset_above_band_gap_eV": 0.01, "onset_of_direct_absorption_at_10_per_μm_eV": 0.72, "direct_absorption_at_589_nm_per_μm": 15, "efficiency_of_an_ideal_solar_cell_0.5_μm_thick_by_direct_absorption_percent": 13.6}, "ground_state": {"method": "r²SCAN+rVV10", "program": "dft", "energy_above_hull_meV_per_atom": 7, "magnetic_order": "none"}, "notes_on_the_results": {"notes": ["The shift to HSE06's gap, of 0.31 eV, is probably set by d or f levels. It would then be false for the other transitions, and this spectrum far from the real one.", "Every transition is moved up by 0.31 eV, which makes the least direct gap 0.51 eV, as in HSE06. That is also its band gap, to within 0.02 eV.", "The transition across r²SCAN+rVV10's least direct gap, at a point near k = (0.39, −0.06, 0.28), is weak: its Kane energy 2|p|²/m is 0.02 eV, as a mean over polarisations (0.02 across c and 0.01 along c). No transition at that point up to 3.0 eV higher has a mean Kane energy of 1 eV.", "The polarisations' onsets lie close together: their spread, from where one reaches 1 per μm to where all do, is 0.02 eV.", "Up to 8 eV, the mean ε₂, smoothed by 0.1 eV, has peaks of 9.3 at 0.8 eV, 4.2 at 1.9 eV, 4.7 at 3.8 eV and 4.7 at 5.6 eV.", "Light of 589 nm lies above the direct gap, so the index there is the real part of a complex one, which we haven't tested and which can change fast with the wavelength. The mean index doesn't rise from 656 nm to 486, where it is 2.39 and 2.24, so it has no Abbe number.", "Sunlight (AM1.5G) offers 66.8 mA/cm² above the band gap of 0.49 eV, of which a film 500 nm thick on a mirror, with no reflection at its front, absorbs 62.5. With only the radiative loss of a perfect absorber with that gap, a film's efficiency would be 13.6%. That is as uncertain as the absorption near the edge.", "The shift exceeds the gap that it corrects, so the strength of the absorption near the edge is uncertain.", "Where absorption is strong near so narrow a direct gap, a small error in that gap changes the index greatly, even at long wavelengths. So the index, the permittivity and any birefringence may be far off.", "The remaining notes are on the crystal's structure and ground state.", "In r²SCAN+rVV10, a gap as narrow as this crystal's is often half the real one, or less."], "on_the_method": {"known_error": "In our test on pyrite, in which so large a shift was set by d levels, this method put the edge of absorption over 1 eV too high."}}, "run_times": {"this_property": ["HSE06 single point with band energies, 3 runs (20 atoms, 3×3×3 k-mesh): from 84 s (bands at 18 k-points) to 2.0 min (bands at 19 k-points) on 16 vCPUs (Intel Xeon), summing to 5.3 min.", "HSE06 single point (20 atoms, 3×3×3 k-mesh): 55 s on 16 vCPUs (Intel Xeon).", "r²SCAN+rVV10 single point with independent-particle optics (20 atoms, 4×4×4 k-mesh, 236 bands, k·p interpolation between the k-points): 30 s on 16 vCPUs (AMD EPYC).", "r²SCAN+rVV10 single point with independent-particle optics (20 atoms, 4×4×4 k-mesh, 1 k-point for the optics, 67 empty bands): 20 s on 16 vCPUs (Intel Xeon).", "Together these used 1.9 vCPU-hours."]}}